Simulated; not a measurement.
{"material": "amorphous SiO₂/largely crystalline HfO₂ with an oxide layer of 75% Al and 25% Nb", "family": "dipole layers between amorphous silica and largely crystalline hafnia", "design": {"dopant": "Nb", "codopant": "Al", "share": 75}, "added_cations_1e14_per_cm2": {"Al": 5.44, "Nb": 1.81}, "method": "Learned potentials made this structure. NEP89 quenched the two films, and PET-MAD relaxed them, and then, with every mass set to 25 u, melted the middle of the stack at 5000 K, held it at 3200 K for 4.5 ps, cooled it to 1400 K in 9 ps and then to 100 K, and relaxed it. r²SCAN at 500 eV (PAW, Γ point, dipole correction) then relaxed it for up to 12 steps, towards 0.12 eV/Å. Atoms tagged 0 stayed where the potentials put them, and those tagged 2 moved as one body. The undoped stacks' and crystalline oxides' values were calculated beforehand in the DFT code, with the same PAW files. A threshold shift is the vacuum step of a blank, which is the same stack with a layer of HfO₂, less this stack's.", "check_against_measurements": "This method missed its check: for six elements, differences between mean shifts were 0.32 V off, where 0.25 was allowed and predicting no change gives 0.44. That supports a large change's direction, and not its size. The other quantities are unchecked. Measured with Al alone, in other stacks: +40 mV for each 10¹⁴/cm² (Suarez-Segovia et al., IEEE Electron Device Letters), and +0.12 V for 0.56 nm of its oxide (Zheng et al., IEEE Transactions on Electron Devices, 2022). No measured shift was compared for Nb.", "limits": "There is no silicon channel, gate metal or fixed charge, and the layer was put at the interface by hand. The potentials have no explicit long-range electrostatics. PET-MAD's energies favour large dipoles more than r²SCAN's do, so it probably exaggerates differences between layers. The slab's free faces can set its gap. The melt's height is fixed by an assumed volume for each oxide, which the added thickness mostly repeats.", "note": "This is one small glass. Its step scatters from glass to glass by 0.6 to 1.2 V, depending on the layer, so only the mean of many is a prediction. A state's shares are as the DFT code divides it among the atoms, and another division would give other shares.", "zero_of_the_shifts": "The blank only adds HfO₂ to HfO₂, which should shift nothing, yet its vacuum step lies 0.26 ± 0.05 V from that of the stack with no layer, for an unknown cause. So the zero of these shifts is unsure by about that much, and those from the blank were mostly more negative than the measured ones.", "threshold_shift_of_all_cells_V": {"mean": 0.291, "standard_error": 0.074, "cells": 128, "mean_from_the_stack_with_no_layer": 0.556}, "r2SCAN": {"vacuum_step_hafnia_less_silica_eV": -1.301, "slab_gap_eV": 3.457, "highest_filled_state_shares": {"O": 0.95, "Si": 0.0, "Hf": 0.05, "Nb": 0.0, "Al": 0.0}, "lowest_empty_state_shares": {"O": 0.33, "Si": 0.01, "Hf": 0.01, "Nb": 0.63, "Al": 0.01}, "threshold_shift_V": -0.094, "largest_force_left_eV_per_angstrom": 0.083, "dopants": {"Al": {"effective_coordination_number": 4.1, "oxygen_bond_angstrom": 1.78, "share_of_its_oxygens_on_Si": 0.27, "share_of_its_oxygens_on_Hf": 0.59}, "Nb": {"effective_coordination_number": 3.97, "oxygen_bond_angstrom": 1.872, "share_of_its_oxygens_on_Si": 0.22, "share_of_its_oxygens_on_Hf": 0.33}}, "Si_O_Si_bridges": 44, "oxygens_on_one_Si": 8, "O_O_bonds": 0}, "structure_from_the_learned_potentials": {"cell_angstrom": [10.5, 10.5, 29.0], "elements": "O O Si O Si O O O O O Si Si O O O O O O O Si O O Si O O O O O Si O O O O Si O Si O Si O O Si O O O Si O O O Si O Si Si Si Si Si O O O O O O O O O Si Si Si Si O Si O Si O O O Hf O O O O O O O Hf Hf O O O O O Hf Hf O O O O O O Hf Hf O O Hf O Hf O O Hf Hf O Hf Hf O O Hf O Hf O O Hf O O O O O O Hf O Hf O O Hf O O O Hf O Hf Hf O O Hf Hf O O Nb O O O Al O O O O Al Al O O Nb Al O O O O Al Al", "tags": "1110110010000111110001001100101010111010100110110100000000110000011111112122121211122221112122111121111112211221122212222121222211221112112221121111111111111111111111", "positions_angstrom": [[3.022, 3.712, 11.919], [0.088, 3.913, 9.842], [2.343, 0.433, 9.672], [2.556, 7.418, 8.9], [0.419, 2.582, 10.81], [0.06, 8.338, 15.582], [2.048, 0.667, 8.073], [3.734, 3.728, 6.14], [1.517, 9.592, 10.02], [0.396, 8.59, 7.856], [4.088, 7.032, 8.55], [5.14, 9.681, 7.021], [4.251, 5.845, 7.463], [0.545, 2.756, 12.401], [5.387, 9.826, 14.955], [7.418, 4.386, 12.77], [0.282, 7.402, 10.286], [1.059, 5.517, 11.919], [7.866, 5.01, 7.751], [4.957, 4.532, 6.824], [5.914, 10.472, 8.223], [8.262, 10.447, 9.421], [1.022, 4.642, 8.714], [4.654, 8.32, 7.76], [7.133, 1.744, 11.049], [6.213, 9.134, 10.369], [7.579, 8.41, 8.052], [7.849, 2.363, 8.49], [6.473, 3.837, 13.952], [9.134, 9.117, 5.979], [5.876, 2.432, 13.429], [1.551, 3.405, 7.802], [7.152, 4.448, 10.115], [1.189, 8.236, 9.204], [10.402, 7.404, 13.1], [10.397, 6.618, 11.669], [4.383, 8.469, 11.868], [7.139, 3.821, 8.57], [3.589, 6.121, 12.007], [9.204, 5.132, 5.608], [2.501, 5.08, 11.315], [6.347, 9.361, 5.946], [3.873, 10.435, 6.348], [2.311, 5.078, 9.682], [6.767, 1.344, 12.587], [7.524, 7.031, 5.864], [6.318, 6.454, 11.861], [1.755, 1.76, 10.348], [2.306, 0.413, 6.49], [3.871, 0.116, 10.254], [7.704, 5.474, 6.202], [7.001, 9.549, 9.046], [0.225, 5.644, 5.995], [2.143, 3.384, 6.26], [7.676, 8.526, 6.426], [5.615, 3.677, 8.041], [6.231, 4.824, 5.796], [2.024, 1.841, 5.756], [4.918, 6.695, 9.847], [9.651, 1.678, 10.482], [0.423, 7.21, 5.539], [0.58, 5.734, 7.589], [1.295, 9.807, 5.824], [1.266, 4.502, 5.431], [0.193, 8.676, 6.264], [4.848, 6.968, 11.434], [7.455, 5.337, 11.453], [8.214, 1.491, 9.855], [8.913, 6.019, 11.39], [10.499, 7.009, 14.699], [3.013, 1.298, 13.343], [4.965, 9.82, 11.174], [9.082, 6.78, 21.734], [3.791, 1.373, 16.171], [7.332, 9.532, 23.508], [5.585, 8.243, 23.128], [1.563, 10.052, 17.7], [2.086, 4.26, 21.545], [2.429, 9.634, 15.083], [3.836, 1.85, 23.567], [0.512, 7.998, 19.895], [3.571, 5.421, 19.625], [5.595, 0.057, 17.858], [9.088, 3.001, 23.133], [0.334, 0.416, 22.034], [5.59, 4.251, 21.548], [0.338, 1.85, 23.562], [5.673, 5.625, 18.019], [0.462, 0.062, 19.928], [0.206, 2.778, 19.674], [9.083, 8.244, 23.127], [9.275, 8.983, 19.56], [3.829, 9.534, 23.502], [7.333, 7.092, 23.555], [7.398, 2.925, 19.694], [9.385, 7.346, 18.201], [4.097, 8.142, 19.131], [3.778, 0.123, 19.769], [7.334, 5.66, 22.028], [7.374, 1.376, 18.301], [7.151, 0.242, 19.954], [0.275, 5.361, 19.9], [5.718, 9.283, 19.462], [2.028, 2.271, 18.018], [2.134, 9.08, 19.389], [3.831, 7.094, 23.554], [3.834, 4.289, 23.5], [1.937, 3.89, 19.36], [0.235, 1.207, 18.24], [0.33, 9.535, 23.499], [3.832, 5.663, 22.028], [7.45, 6.7, 18.208], [7.416, 5.436, 19.903], [7.338, 1.848, 23.569], [3.835, 0.416, 22.04], [0.336, 4.29, 23.496], [8.896, 1.712, 15.274], [5.588, 9.502, 21.55], [2.085, 6.782, 21.73], [5.588, 2.998, 23.135], [2.087, 1.53, 21.746], [0.958, 4.856, 17.646], [5.584, 6.776, 21.738], [1.971, 7.36, 18.042], [2.082, 9.506, 21.544], [9.086, 4.255, 21.545], [2.087, 3.002, 23.13], [5.587, 1.527, 21.753], [3.952, 1.518, 18.206], [7.509, 3.572, 15.208], [9.085, 1.53, 21.749], [7.336, 0.413, 22.041], [8.444, 4.974, 17.576], [7.362, 8.112, 19.728], [5.68, 2.607, 17.952], [2.083, 8.246, 23.124], [3.39, 4.753, 16.712], [5.624, 4.085, 19.395], [0.333, 5.665, 22.023], [7.339, 4.288, 23.503], [9.078, 9.505, 21.548], [9.07, 3.99, 19.346], [3.811, 6.534, 17.876], [0.334, 7.094, 23.55], [10.06, 3.526, 15.532], [3.525, 5.402, 15.011], [2.256, 3.731, 14.663], [9.185, 6.15, 15.112], [5.221, 4.784, 14.388], [1.081, 4.365, 15.893], [8.103, 1.149, 13.514], [3.933, 7.001, 15.782], [5.625, 0.19, 12.372], [10.498, 0.731, 15.963], [2.155, 2.804, 13.114], [0.967, 9.715, 16.02], [6.557, 8.267, 17.25], [3.846, 2.974, 19.63], [3.776, 0.298, 14.707], [6.341, 9.781, 16.377], [1.315, 6.007, 15.062], [9.051, 10.411, 18.242], [9.06, 2.412, 17.731], [7.503, 0.665, 16.256], [8.754, 4.676, 15.872], [0.471, 6.581, 18.583]]}, "structure_after_r2SCAN": {"cell_angstrom": [10.5, 10.5, 29.0], "elements": "O O Si O Si O O O O O Si Si O O O O O O O Si O O Si O O O O O Si O O O O Si O Si O Si O O Si O O O Si O O O Si O Si Si Si Si Si O O O O O O O O O Si Si Si Si O Si O Si O O O Hf O O O O O O O Hf Hf O O O O O Hf Hf O O O O O O Hf Hf O O Hf O Hf O O Hf Hf O Hf Hf O O Hf O Hf O O Hf O O O O O O Hf O Hf O O Hf O O O Hf O Hf Hf O O Hf Hf O O Nb O O O Al O O O O Al Al O O Nb Al O O O O Al Al", "tags": "1110110010000111110001001100101010111010100110110100000000110000011111112122121211122221112122111121111112211221122212222121222211221112112221121111111111111111111111", "positions_angstrom": [[2.992, 3.706, 11.899], [0.033, 3.919, 9.786], [2.287, 0.436, 9.663], [2.556, 7.418, 8.9], [0.32, 2.594, 10.76], [-0.199, 8.11, 15.525], [2.048, 0.667, 8.073], [3.734, 3.728, 6.14], [1.483, 9.588, 10.034], [0.396, 8.59, 7.856], [4.088, 7.032, 8.55], [5.14, 9.681, 7.021], [4.251, 5.845, 7.463], [0.46, 2.795, 12.333], [4.99, 9.481, 14.696], [7.298, 4.371, 12.723], [0.249, 7.376, 10.23], [1.003, 5.506, 11.868], [7.866, 5.01, 7.751], [4.957, 4.532, 6.824], [5.914, 10.472, 8.223], [8.268, 10.429, 9.425], [1.022, 4.642, 8.714], [4.654, 8.32, 7.76], [6.938, 1.688, 10.905], [6.172, 9.112, 10.338], [7.579, 8.41, 8.052], [7.849, 2.363, 8.49], [6.27, 3.791, 13.821], [9.134, 9.117, 5.979], [5.66, 2.435, 13.211], [1.551, 3.405, 7.802], [7.095, 4.442, 10.102], [1.189, 8.236, 9.204], [10.272, 7.389, 13.0], [10.328, 6.589, 11.59], [4.266, 8.451, 11.762], [7.139, 3.821, 8.57], [3.531, 6.104, 12.013], [9.204, 5.132, 5.608], [2.452, 5.067, 11.301], [6.347, 9.361, 5.946], [3.873, 10.435, 6.348], [2.299, 5.072, 9.673], [6.574, 1.326, 12.446], [7.524, 7.031, 5.864], [6.27, 6.478, 11.862], [1.653, 1.757, 10.312], [2.306, 0.413, 6.49], [3.828, 0.12, 10.171], [7.704, 5.474, 6.202], [7.001, 9.549, 9.046], [0.225, 5.644, 5.995], [2.143, 3.384, 6.26], [7.676, 8.526, 6.426], [5.615, 3.677, 8.041], [6.231, 4.824, 5.796], [2.024, 1.841, 5.756], [4.89, 6.643, 9.848], [9.522, 1.717, 10.535], [0.423, 7.21, 5.539], [0.58, 5.734, 7.589], [1.295, 9.807, 5.824], [1.266, 4.502, 5.431], [0.193, 8.676, 6.264], [4.79, 6.948, 11.425], [7.383, 5.338, 11.429], [8.139, 1.474, 9.835], [8.852, 5.981, 11.312], [10.281, 6.847, 14.553], [2.854, 1.12, 13.004], [4.885, 9.788, 11.084], [8.649, 6.568, 21.42], [3.401, 1.095, 15.844], [6.9, 9.321, 23.193], [5.152, 8.032, 22.814], [1.303, 9.926, 17.419], [1.654, 4.048, 21.23], [2.012, 9.446, 14.669], [3.404, 1.638, 23.252], [0.093, 7.81, 19.596], [3.193, 5.211, 19.352], [5.161, -0.131, 17.55], [8.656, 2.789, 22.818], [-0.099, 0.204, 21.719], [5.158, 4.04, 21.233], [-0.095, 1.638, 23.247], [5.278, 5.424, 17.736], [0.054, -0.144, 19.61], [-0.212, 2.582, 19.346], [8.65, 8.033, 22.812], [8.861, 8.791, 19.251], [3.397, 9.322, 23.188], [6.901, 6.88, 23.24], [6.97, 2.723, 19.36], [8.97, 7.173, 17.905], [3.69, 7.942, 18.93], [3.352, -0.063, 19.472], [6.901, 5.449, 21.714], [6.927, 1.184, 17.985], [6.728, 0.039, 19.634], [-0.166, 5.176, 19.601], [5.331, 9.074, 19.139], [1.602, 2.149, 17.648], [1.742, 8.879, 19.114], [3.399, 6.882, 23.24], [3.401, 4.077, 23.185], [1.526, 3.717, 19.054], [-0.153, 1.018, 17.944], [-0.103, 9.323, 23.184], [3.4, 5.451, 21.714], [7.052, 6.494, 17.954], [6.999, 5.224, 19.604], [6.906, 1.636, 23.254], [3.402, 0.204, 21.726], [-0.097, 4.079, 23.181], [8.594, 1.583, 15.151], [5.155, 9.291, 21.235], [1.652, 6.57, 21.416], [5.156, 2.786, 22.82], [1.654, 1.318, 21.431], [0.603, 4.734, 17.392], [5.151, 6.564, 21.423], [1.59, 7.183, 17.785], [1.649, 9.294, 21.23], [8.654, 4.043, 21.23], [1.654, 2.79, 22.816], [5.155, 1.315, 21.438], [3.494, 1.301, 17.89], [7.262, 3.435, 15.077], [8.652, 1.319, 21.434], [6.903, 0.201, 21.727], [8.124, 4.808, 17.326], [6.959, 7.893, 19.472], [5.223, 2.404, 17.642], [1.65, 8.034, 22.809], [3.005, 4.632, 16.479], [5.168, 3.871, 19.08], [-0.099, 5.453, 21.708], [6.906, 4.077, 23.188], [8.646, 9.294, 21.233], [8.648, 3.79, 19.063], [3.44, 6.389, 17.624], [-0.098, 6.883, 23.236], [9.856, 3.353, 15.325], [3.259, 5.282, 14.76], [2.106, 3.538, 14.506], [8.948, 5.982, 14.867], [5.029, 4.73, 14.277], [0.901, 4.159, 15.697], [7.901, 1.103, 13.343], [3.614, 6.871, 15.568], [5.482, 0.131, 12.318], [10.177, 0.532, 15.736], [2.082, 2.679, 12.954], [0.676, 9.548, 15.769], [6.103, 8.095, 17.068], [3.4, 2.756, 19.316], [3.45, 0.031, 14.384], [5.945, 9.577, 16.105], [1.074, 5.808, 14.828], [8.644, 10.235, 17.949], [8.638, 2.201, 17.377], [7.093, 0.462, 15.962], [8.565, 4.515, 15.654], [0.066, 6.409, 18.291]]}, "run_times": ["melt and quench of 2 cells with the learned potential PET-MAD, 64 runs (166 atoms): 2,433 to 7,485 s each on 4 vCPUs (AMD EPYC, Intel Xeon).", "r²SCAN relaxation, 128 runs (166 atoms): 93 to 1,123 s each on 16 vCPUs (AMD EPYC, Intel Xeon).", "HSE06 single point, 4 runs (166 atoms): 483 to 681 s each on 16 vCPUs (AMD EPYC)."]}